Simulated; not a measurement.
{"title": "On amorphous AlF₃, one Al atom takes 3 C₂H₅ in exchange for the surface's halide", "sort": "ligand exchange", "process": "A model of a step in thermal atomic layer etching. Materials and reagents are varied systematically, so this pair needn't be a known or workable etch.", "surface": "amorphous AlF₃. The reacting atom is one of the top Al atoms, chosen for its low coordination. It starts with 5 F as neighbours, of which 1 F is terminal.", "notation": "Each energy is that of its equation's right side less the left, so it's negative where energy is released. What isn't in square brackets is a gas.", "series": [{"series": "On fluorides and fluorinated surfaces, a metal atom takes 3 C₂H₅ in exchange for the surface's halide", "what_changes": "the surface", "here": "amorphous AlF₃"}, {"series": "On surfaces of AlF₃, a metal atom takes 3 C₂H₅ in exchange for the surface's halide", "what_changes": "the face or the site", "here": "amorphous AlF₃"}, {"series": "On amorphous AlF₃, one Al atom takes 3 of an anionic ligand in exchange for the surface's halide", "what_changes": "the ligand", "here": "C₂H₅"}, {"series": "On amorphous AlF₃, one Al atom takes one C₂H₅ after another", "what_changes": "their number", "here": 3}, {"series": "On fluorides and fluorinated surfaces, a metal atom takes as many C₂H₅ as its valence", "what_changes": "the surface", "here": "amorphous AlF₃"}], "method": {"slab": "The slab is the lowest of 16 melts that were quenched within about 25 ps by the learned potential PET-MAD with D3(BJ). Both its sides were relaxed in r²SCAN+rVV10 before its lowest atoms were held. For this record DFT relaxed all but the 46 held atoms of the slab's 104 (Al₂₆F₇₈), in a periodic cell of 11.80 by 11.80 Å at 90° (1.39 nm²) that is 30 Å high.", "dft": "Plane-wave PAW DFT in our DFT code, with a cutoff of 570 eV (around which the plane waves fade out), the Γ point alone, Gaussian smearing of 0.02 eV and a dipole correction. Each gas is one molecule in a box, at the same cutoff. Structures were converged on r²SCAN+rVV10's own forces, to 0.03 eV/Å unless a doubt says otherwise, by our optimiser, in which a learned potential only chooses the next point. Each energy is then a single point with a search for lower electronic states, magnetic ones included. The values in HSE06-D3(BJ), rev-vdW-DF2, RPBE and ωB97M-V are such single points on r²SCAN+rVV10's structures, and not those methods' own minima or saddles. RPBE has no dispersion term, so can put a state that dispersion binds, as it does a large adsorbed molecule, far too high.", "search": "Each changed surface was searched with the potential PET-MAD-S 1.6, learned from r²SCAN without spin, with D3(BJ) added, in 432 to 576 relaxations from random starts, short hot dynamics, ligands placed anew and hops of anions. Only forms in which every ligand is whole and bonded to the reacting atom, and no other metal atom has moved by over 1.6 Å, were counted. Those counts include a deeper search, from new starts and with more moves of anions, for the surface with 2 C₂H₅ on its Al atom and 2 F fewer, the surface with 3 C₂H₅ on its Al atom and 3 F fewer and the surface without its Al atom and 3 F. The vacancy was also searched without the limit on moves, which gained 0.1 eV at most. More starts were then made from these states' forms and their relatives' (with other ligands, or more or fewer, on this slab or a like one), and most were first relaxed and ranked with a second learned potential. Such a start led DFT to the given form of [the surface with 3 C₂H₅ on its Al atom and 3 F fewer]. This record's counts and times leave out that ranking, and the starts that weren't kept. Molecules' shapes and spins were searched with the learned potential OrbMol-v2. DFT relaxed the lowest one or few of each, and its own lowest is given. A lower form may exist."}, "known_errors": ["This sort missed our check against the temperatures at which chlorosilanes and TiCl₄ begin to etch fluoride powders, which tests only an order. Over 17 cases, the energy of an atom's whole removal from one flat face in r²SCAN+rVV10 put 28 of 38 like pairs (74%) in the measured order, where the mark was 75% and chance gives 50%. Those cases rest on seven slabs, and no other ligand or sort of surface was tested.", "A search with twice the effort and another seed led DFT to a form of one of the changed surfaces over 0.1 eV lower in 11 of 46 repeated cases (by up to 1.33 eV). Those repeats were made without any deeper search. On halides, slabs with 1.5 to 2.1 times the atoms changed 12 cases' energies by 0.076 eV on average (2.1% of their mean size), and by at most 0.22. VASP, on the same structures and where it found the same total moments, changed 26 cases' energies by 0.035 eV on average (1.3% of their mean size), and by at most 0.18. A finer k-mesh changed 24 cases' energies by 0.007 eV on average (0.2% of their mean size), and by at most 0.08.", "With two or more ligands on the atom, one search alone can miss a far lower form. ", "Molecules and crystals passed our check of the changes between like cases, against measured or tabulated enthalpies, which include the vibrations that these energies lack. r²SCAN+rVV10's mean errors, with their shares of the enthalpies' mean size, were 0.17 eV (5%) for 19 sublimations of halides, 0.10 eV (9%) for 13 gaseous dimers and adducts, 0.31 eV (33%) for 9 gas reactions that each exchange two to four F for Cl (half of it from InF₃ alone) and 0.33 eV (35%) for 4 reactions that form gaseous acetylacetonates. In the first two groups its values mostly lie above the enthalpies. On r²SCAN+rVV10's structures the four shares were 4, 8, 50 and 52% in HSE06-D3(BJ); 11, 10, 39 and 46% in rev-vdW-DF2; 43, 42, 41 and 53% in RPBE; 4, 5, 35 and 24% in ωB97M-V.", "Energies are electronic ones, extrapolated to no smearing, with no zero-point, thermal or entropy terms and no spin–orbit coupling. They hold for this slab and coverage, and the slab's size wasn't varied for this case.", "These are differences between minima. No barrier was calculated, nor any decomposition of the ligands, and each gas is the one written molecule, though some would condense or form larger ones."], "doubts": ["An amorphous surface has many unlike sites, and this is one site of one small model."], "values": [{"quantity": "energy to take up the last ligand from its acid", "definition": "[the surface with 2 C₂H₅ on its Al atom and 2 F fewer] + C₂H₆ → [the surface with 3 C₂H₅ on its Al atom and 3 F fewer] + HF", "eV": {"r²SCAN+rVV10": 2.96, "HSE06-D3(BJ)": 2.94, "rev-vdW-DF2": 3.01, "ωB97M-V": 2.88}}, {"quantity": "energy for the atom to leave with its ligands", "definition": "[the surface with 3 C₂H₅ on its Al atom and 3 F fewer] → [the surface without its Al atom and 3 F] + Al(C₂H₅)₃", "eV": {"r²SCAN+rVV10": 2.49, "HSE06-D3(BJ)": 2.12, "rev-vdW-DF2": 1.85, "ωB97M-V": 2.39}}, {"quantity": "energy for the atom to leave as its plain halide", "definition": "[the starting surface] → [the surface without its Al atom and 3 F] + AlF₃", "eV": {"r²SCAN+rVV10": 4.39, "HSE06-D3(BJ)": 3.93, "rev-vdW-DF2": 3.69, "RPBE": 2.43, "ωB97M-V": 4.2}, "agreement": "The 4 methods with dispersion agree on the sign, and span 0.70 eV, or 16% of r²SCAN+rVV10's value. RPBE, without dispersion, has the same sign as r²SCAN+rVV10."}, {"quantity": "energy of the whole removal from this site", "definition": "[the starting surface] + 3 C₂H₆ → [the surface without its Al atom and 3 F] + Al(C₂H₅)₃ + 3 HF", "eV": {"r²SCAN+rVV10": 10.66, "HSE06-D3(BJ)": 9.8, "rev-vdW-DF2": 9.68, "RPBE": 8.42, "ωB97M-V": 10.28}, "agreement": "The 4 methods with dispersion agree on the sign, and span 0.98 eV, or 9% of r²SCAN+rVV10's value. RPBE, without dispersion, has the same sign as r²SCAN+rVV10."}, {"quantity": "dimerisation energy of the product", "definition": "2 Al(C₂H₅)₃ → (Al(C₂H₅)₃)₂", "eV": {"r²SCAN+rVV10": -1.1, "HSE06-D3(BJ)": -1.04, "rev-vdW-DF2": -0.87, "RPBE": -0.08, "ωB97M-V": -1.0}, "agreement": "The 4 methods with dispersion agree on the sign, and span 0.23 eV, or 21% of r²SCAN+rVV10's value. RPBE, without dispersion, has the same sign as r²SCAN+rVV10."}, {"quantity": "energy to take up the last ligand from another reagent", "definition": "[the surface with 2 C₂H₅ on its Al atom and 2 F fewer] + Zn(C₂H₅)₂ → [the surface with 3 C₂H₅ on its Al atom and 3 F fewer] + ZnF(C₂H₅)", "eV": {"r²SCAN+rVV10": 1.64, "HSE06-D3(BJ)": 1.72, "rev-vdW-DF2": 1.74, "ωB97M-V": 1.62}}, {"quantity": "energy of the whole removal from this site by that reagent", "definition": "[the starting surface] + 3 Zn(C₂H₅)₂ → [the surface without its Al atom and 3 F] + Al(C₂H₅)₃ + 3 ZnF(C₂H₅)", "eV": {"r²SCAN+rVV10": 6.7, "HSE06-D3(BJ)": 6.15, "rev-vdW-DF2": 5.88, "RPBE": 4.58, "ωB97M-V": 6.49}, "agreement": "The 4 methods with dispersion agree on the sign, and span 0.82 eV, or 12% of r²SCAN+rVV10's value. RPBE, without dispersion, has the same sign as r²SCAN+rVV10."}], "notes": ["In the search for the surface with 2 C₂H₅ on its Al atom and 2 F fewer, the learned potential met a form 0.79 eV below its own lowest, in which a ligand was no longer bonded to the reacting atom, and which DFT didn't calculate (DFT met a form 0.34 eV lower in which a ligand was no longer bonded to the reacting atom). That form was passed over, so the state may be metastable.", "In the search for the surface with 3 C₂H₅ on its Al atom and 3 F fewer, the learned potential met a form 0.80 eV below the given one, in which a ligand was no longer bonded to the reacting atom, and which DFT didn't calculate. That form was passed over, so the state may be metastable.", "With 3 C₂H₅, a ligand is mainly bonded to a neighbouring Al atom."], "states": {"about": "All of these are r²SCAN+rVV10's, unless a key names another method. An atom's number is its place in the cell, and a bonded neighbour is any atom within about 1.3 times the sum of the covalent radii. A slab's gap and edges are those of the whole thin slab at its k-points, surface states and underside included, so they aren't the material's own. Where a molecule has no bound empty level, its LUMO is a state of its box. The dipole is the whole cell's, and is positive where its positive end is on top. Numbers differ from state to state. Positions are those of the reacting atom, its ligands and their bonded neighbours, or of the atoms around a vacancy, with the vacuum along +z.", "each": [{"state": "the starting surface", "formula": "Al₂₆F₇₈", "bonded_neighbours_Å": {"Al17": "F99 1.64, F79 1.80, F37 1.80, F102 1.83, F95 1.86"}, "bonds_that_tie_it_to_the_surface_Å": {"Al17": [1.8, 1.8, 1.83, 1.86]}, "bader_charges_e": {"Al17": 2.64}, "gap_eV": {"r²SCAN+rVV10": 6.56, "HSE06-D3(BJ)": 7.94}, "band_edges_from_the_vacuum_eV": {"r²SCAN+rVV10": {"highest_filled": -9.36, "lowest_empty": -2.8}, "HSE06-D3(BJ)": {"highest_filled": -10.57, "lowest_empty": -2.63}}, "dipole_e_Å": 0.62, "positions_Å": "Al17 8.90 16.93 15.01; F37 7.12 16.92 14.73; F79 10.69 17.07 14.83; F95 8.91 18.77 14.82; F99 8.87 16.38 16.55; F102 8.98 15.66 13.69"}, {"state": "the surface with 2 C₂H₅ on its Al atom and 2 F fewer", "formula": "Al₂₆C₄H₁₀F₇₆", "other_starts_relaxed_by_dft_lie_higher_by_eV": [0.12], "bonded_neighbours_Å": {"Al17": "F37 1.79, F100 1.79, C110 1.94, C103 1.99"}, "bonds_that_tie_it_to_the_surface_Å": {"Al17": [1.79, 1.79]}, "ligands'_bonds_to_metal_atoms_Å": ["C₂H₅: C103–Al10 2.47, C103–Al17 1.99", "C₂H₅: C110–Al17 1.94"], "rise_from_its_starting_place_Å": 0.23, "bader_charges_e": {"Al17": 2.46, "C103": -0.75, "C110": -0.71, "sum over the ligands": -1.48}, "gap_eV": {"r²SCAN+rVV10": 4.59, "HSE06-D3(BJ)": 5.39}, "dipole_e_Å": 1.13}, {"state": "the surface with 3 C₂H₅ on its Al atom and 3 F fewer", "formula": "Al₂₆C₆H₁₅F₇₅", "other_starts_relaxed_by_dft_lie_higher_by_eV": [0.24, 0.25, 0.26, 0.33, 0.48, 0.54], "bonded_neighbours_Å": {"Al17": "F79 1.85, F37 1.85, C102 1.95, C116 2.11, C109 2.50"}, "bonds_that_tie_it_to_the_surface_Å": {"Al17": [1.85, 1.85]}, "ligands'_bonds_to_metal_atoms_Å": ["C₂H₅: C102–Al17 1.95", "C₂H₅: C109–Al17 2.50, C109–Al24 2.01", "C₂H₅: C116–Al14 2.22, C116–Al17 2.11"], "rise_from_its_starting_place_Å": 0.39, "bader_charges_e": {"Al17": 2.48, "C102": -0.68, "C109": -0.62, "C116": -0.87, "sum over the ligands": -2.22}, "gap_eV": {"r²SCAN+rVV10": 4.72, "HSE06-D3(BJ)": 5.52}, "band_edges_from_the_vacuum_eV": {"r²SCAN+rVV10": {"highest_filled": -6.7, "lowest_empty": -1.98}, "HSE06-D3(BJ)": {"highest_filled": -7.33, "lowest_empty": -1.81}}, "dipole_e_Å": 1.3, "positions_Å": "Al14 8.87 19.72 13.24; Al17 8.85 17.38 15.41; Al24 10.03 14.59 12.61; F37 7.03 17.32 15.07; F79 10.61 17.20 14.87; C102 8.92 16.63 17.20; C103 10.21 15.87 17.56; H104 8.06 15.96 17.31; H105 8.75 17.42 17.94; H106 11.09 16.53 17.52; H107 10.41 15.05 16.87; H108 10.17 15.45 18.56; C109 8.69 15.42 13.85; C110 7.34 14.72 13.90; H111 8.63 16.45 13.45; H112 9.21 15.35 14.82; H113 6.89 14.67 12.91; H114 6.60 15.17 14.57; H115 7.48 13.70 14.24; C116 8.95 19.49 15.44; C117 10.22 19.79 16.27; H118 8.11 19.29 16.13; H119 8.57 20.48 15.14; H120 10.61 18.90 16.78; H121 10.02 20.54 17.04; H122 11.03 20.17 15.65"}, {"state": "C₂H₆", "formula": "C₂H₆", "bonded_neighbours_Å": {"H1": "C2 1.09"}, "bader_charges_e": {"H1": -0.02, "C2": 0.06}}, {"state": "HF", "formula": "HF", "bonded_neighbours_Å": {"H1": "F2 0.92"}, "bader_charges_e": {"H1": 0.72, "F2": -0.72}}, {"state": "the surface without its Al atom and 3 F", "formula": "Al₂₅F₇₅", "other_starts_relaxed_by_dft_lie_higher_by_eV": [0.28, 0.29, 0.43, 0.45, 0.72], "bonded_neighbours_Å": {"F36": "Al21 1.72, Al14 1.96", "F92": "Al14 1.66", "Al10": "F100 1.73, F44 1.73, F66 1.75, F70 1.76, F59 1.83", "Al14": "F92 1.66, F35 1.85, F45 1.86, F66 1.86, F89 1.87, F36 1.96", "Al21": "F26 1.71, F36 1.72, F37 1.75, F42 1.80, F75 1.82", "Al23": "F76 1.71, F97 1.73, F59 1.74, F96 1.76, F34 1.80", "F96": "Al23 1.76, Al16 1.88", "Al16": "F30 1.63, F87 1.76, F88 1.80, F81 1.87, F96 1.88"}, "gap_eV": {"r²SCAN+rVV10": 6.15, "HSE06-D3(BJ)": 7.52}, "dipole_e_Å": 0.1, "positions_Å": "Al10 11.56 5.80 13.32; Al14 8.76 7.96 13.40; Al16 12.35 1.02 14.53; Al21 5.82 6.28 13.56; Al23 10.15 2.70 12.50; F36 7.53 6.43 13.46; F92 8.89 7.92 15.05; F96 10.89 2.07 13.97"}, {"state": "Al(C₂H₅)₃", "formula": "AlC₆H₁₅", "bonded_neighbours_Å": {"Al1": "C9 1.96, C2 1.96, C16 1.96"}, "bader_charges_e": {"Al1": 2.32, "C2": -0.7, "C9": -0.7, "C16": -0.7}, "homo_lumo_gap_eV": {"r²SCAN+rVV10": 5.06, "HSE06-D3(BJ)": 5.73}, "positions_Å": "Al1 8.29 8.97 9.26; C2 8.39 8.06 7.52; C3 7.40 6.91 7.30; H4 9.42 7.70 7.38; H5 8.27 8.81 6.73; H6 6.36 7.25 7.37; H7 7.52 6.13 8.06; H8 7.52 6.43 6.33; C9 7.08 8.30 10.65; C10 7.03 9.12 11.95; H11 7.35 7.26 10.87; H12 6.07 8.22 10.22; H13 6.70 10.14 11.77; H14 8.01 9.19 12.41; H15 6.35 8.68 12.69; C16 9.44 10.52 9.62; C17 10.29 11.02 8.45; H18 10.08 10.27 10.47; H19 8.81 11.34 10.00; H20 10.95 10.24 8.07; H21 10.92 11.87 8.72; H22 9.67 11.34 7.61"}, {"state": "AlF₃", "formula": "AlF₃", "bonded_neighbours_Å": {"Al1": "F4 1.63, F3 1.63, F2 1.63"}, "bader_charges_e": {"Al1": 2.6, "F4": -0.87}}, {"state": "(Al(C₂H₅)₃)₂", "formula": "Al₂C₁₂H₃₀", "other_starts_relaxed_by_dft_lie_higher_by_eV": [0.01], "bonded_neighbours_Å": {"Al1": "C9 1.97, C16 1.97, C2 2.12, C38 2.18", "Al23": "C31 1.97, C24 1.97, C38 2.12, C2 2.18"}, "bader_charges_e": {"Al1": 2.37, "Al23": 2.37, "C38": -0.84}}, {"state": "Zn(C₂H₅)₂", "formula": "ZnC₄H₁₀", "bonded_neighbours_Å": {"Zn1": "C2 1.93, C9 1.93"}, "bader_charges_e": {"Zn1": 0.78, "C9": -0.31}}, {"state": "ZnF(C₂H₅)", "formula": "ZnC₂H₅F", "bonded_neighbours_Å": {"Zn1": "F2 1.74, C3 1.90"}, "bader_charges_e": {"Zn1": 0.99, "F2": -0.72, "C3": -0.27}}]}, "run_times": ["r²SCAN+rVV10 relaxation in our DFT code, with the learned potential PET-MAD choosing the steps, 24 runs (100 to 122 atoms): 39 to 307 s each on 16 vCPUs (AMD EPYC, AMD EPYC 9755, Intel Xeon).", "r²SCAN+rVV10 single point in our DFT code, with a search for lower electronic states, 24 runs (100 to 122 atoms): 46 to 218 s each on 16 vCPUs (AMD EPYC, AMD EPYC 9755, Intel Xeon, Intel Xeon Platinum 8259CL).", "search for low forms with the learned potential PET-MAD and D3(BJ), 7 runs (100 to 122 atoms): 1,023 to 2,518 s each on 16 vCPUs (AMD EPYC, Intel Xeon).", "search for low forms with the learned potential PET-MAD and D3(BJ), 4 runs (100 to 104 atoms): 1,318 to 2,254 s each on 32 vCPUs (AMD EPYC).", "rev-vdW-DF2 single point in our DFT code, with a search for lower electronic states, 5 runs (100 to 122 atoms): 31 to 164 s each on 16 vCPUs (AMD EPYC, AMD EPYC 9755).", "RPBE single point in our DFT code, with a search for lower electronic states, 5 runs (100 to 122 atoms): 21 to 107 s each on 16 vCPUs (AMD EPYC, AMD EPYC 9755, Intel Xeon).", "HSE06-D3(BJ) single point in our DFT code, with a search for lower electronic states, 2 runs (100 to 104 atoms): 11 s each on one H200.", "ωB97M-V single point in our DFT code, with a search for lower electronic states, 2 runs (100 to 104 atoms): 31 to 33 s each on one H200.", "HSE06-D3(BJ) single point in our DFT code, with a search for lower electronic states (116 atoms): 498 s on 16 vCPUs (Intel Xeon).", "ωB97M-V single point in our DFT code, with a search for lower electronic states (116 atoms): 529 s on 16 vCPUs (AMD EPYC).", "HSE06-D3(BJ) single point in our DFT code, with a search for lower electronic states, 2 runs (100 to 122 atoms): 16 to 17 s each on one H100.", "ωB97M-V single point in our DFT code, with a search for lower electronic states, 2 runs (100 to 122 atoms): 31 to 36 s each on one H100.", "search for a molecule's low forms with the learned potential OrbMol-v2, 7 runs (2 to 43 atoms): 11 to 380 s each on 8 vCPUs (AMD EPYC, Intel Xeon).", "r²SCAN+rVV10 relaxation of a molecule in our DFT code, with the learned potential OrbMol-v2 choosing the steps, 8 runs (2 to 44 atoms): 12 to 181 s each on 16 vCPUs (AMD EPYC, Intel Xeon).", "r²SCAN+rVV10 single point of a molecule in our DFT code, with a search for lower electronic states, 6 runs (2 to 22 atoms): 29 to 109 s each on 8 vCPUs (AMD EPYC).", "rev-vdW-DF2 single point of a molecule in our DFT code, with a search for lower electronic states, 6 runs (2 to 22 atoms): 18 to 58 s each on 8 vCPUs (AMD EPYC).", "RPBE single point of a molecule in our DFT code, with a search for lower electronic states, 6 runs (2 to 22 atoms): 9 to 29 s each on 8 vCPUs (AMD EPYC).", "HSE06-D3(BJ) single point of a molecule in our DFT code, with a search for lower electronic states, 3 runs (2 to 8 atoms): 19 to 24 s each on 8 vCPUs (AMD EPYC).", "ωB97M-V single point of a molecule in our DFT code, with a search for lower electronic states, 3 runs (2 to 8 atoms): 63 to 66 s each on 8 vCPUs (AMD EPYC).", "HSE06-D3(BJ) single point of a molecule in our DFT code, with a search for lower electronic states, 3 runs (9 to 22 atoms): 10 to 13 s each on one H200.", "ωB97M-V single point of a molecule in our DFT code, with a search for lower electronic states, 3 runs (9 to 22 atoms): 15 to 29 s each on one H200.", "r²SCAN+rVV10 single point of a molecule in our DFT code, with a search for lower electronic states, 2 runs (44 atoms): 118 to 167 s each on 16 vCPUs (AMD EPYC 9755, Intel Xeon).", "rev-vdW-DF2 single point of a molecule in our DFT code, with a search for lower electronic states (44 atoms): 42 s on 16 vCPUs (AMD EPYC).", "RPBE single point of a molecule in our DFT code, with a search for lower electronic states (44 atoms): 27 s on 16 vCPUs (Intel Xeon).", "HSE06-D3(BJ) single point of a molecule in our DFT code, with a search for lower electronic states (44 atoms): 202 s on 16 vCPUs (AMD EPYC 9755).", "ωB97M-V single point of a molecule in our DFT code, with a search for lower electronic states (44 atoms): 471 s on 16 vCPUs (AMD EPYC 9755)."]}